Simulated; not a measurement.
{"formula": "La2Ru", "space_group": "C2/m", "property": "plasma frequency and Fermi velocity", "method": {"name": "r²SCAN+rVV10", "program": "The DFT code and BoltzTraP2 26.3.1", "known_error": "In our tests on 28 metals, its plasma frequencies missed the measured ones by 13% in the median and were mostly too high, most of all in the magnets Fe and FeSn, at 1.7 and 2.6 times the measured."}, "notes": ["BoltzTraP2 interpolated the bands from 2482 irreducible k-points. The sums over the Fermi surface are at 300 K, without spin–orbit coupling. The plasma frequency is Drude's, unscreened. All electrons are taken to have one mean free path λ, which isn't calculated. Correlations that make electrons heavier are left out."], "caution": "The crystal's structure or ground state is in some doubt; see the notes after the results.", "structure": {"cell": {"a": 13.826, "b": 4.19, "c": 6.403, "beta": 103.18}, "sites": [["La", "4i", 0.1089, 0, 0.3232], ["La", "4i", 0.3503, 0, 0.1726], ["Ru", "4i", 0.2656, 0, 0.6837]], "relaxed_in": "r²SCAN+rVV10", "starting_structure": "a calculated one from the Alexandria database"}, "values": {"plasma_frequency_eV": 2.53, "rms_fermi_velocity_1e5_m_per_s": 3.41, "resistivity_times_mean_free_path_1e-16_ohm_m2": 28.1, "lowest_plasma_frequency_eV": 2.08, "highest_plasma_frequency_eV": 2.91, "resistivity_times_mean_free_path_along_best_axis_1e-16_ohm_m2": 21.8, "resistivity_times_mean_free_path_along_worst_axis_1e-16_ohm_m2": 40.1}, "ground_state": {"method": "r²SCAN+rVV10", "program": "dft", "energy_above_hull_meV_per_atom": 58, "magnetic_order": "none"}, "notes_on_the_results": {"notes": ["The plasma frequency is 2.91 eV along b, 2.53 at 29° from [101] and 2.08 at 12° from [10−1], with a root mean square of 2.53. On their own k-mesh, these sums have 0.63 states per eV and atom at the Fermi level.", "The resistivity times λ is 21.8 × 10⁻¹⁶ Ω m² along b, 27.9 at 29° from [101] and 40.1 at 12° from [10−1], with a harmonic mean of 28.1.", "The remaining notes are on the crystal's structure and ground state.", "The crystal lies 58 meV per atom above another structure of this formula, one from OQMD in space group Pnma."]}, "run_times": {"this_property": ["r²SCAN+rVV10 single point with band energies, 8 runs (6 atoms, 240 k-points): from 11 s (bands at 121 k-points) to 32 s (bands at 1,241 k-points) on 16 vCPUs (AMD EPYC), summing to 2.5 min.", "BoltzTraP2, band interpolation and Boltzmann transport, 4 runs (6 atoms, 5 bands): from 2 s (121 irreducible k-points) to 29 s (2,482 irreducible k-points) on 4 vCPUs (AMD EPYC), summing to 39 s.", "Together these used 42 vCPU-minutes."]}}